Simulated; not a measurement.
{"material": "amorphous Ta₀.₈Y₀.₂O₂.₃ on 4H-SiC", "family": "amorphous insulators on GaN and silicon carbide", "design": {"channel": "4H-SiC", "host": "Ta", "guest": "Y", "share": 0.2, "nitrogen": 0}, "what": "one periodic stack of amorphous Ta₀.₈Y₀.₂O₂.₃ and 4H-SiC(0001), with two interfaces", "formula": "Ta24Y6C120H24O81Si120", "method": "Quenched from the melt with the learned potential PET-MAD, and partly relaxed in r²SCAN with the channel's inner planes held. The barriers use this stack's line-up, HSE06 edges for the channel, and dielectric-dependent PBE0 edges for the vibrating glass. The channel is two mirrored halves, whose backs are capped with hydrogen and face each other across a gap.", "check_against_measurements": {"summary": "Barriers for holes were compared with 18 photoemission values from three groups, mostly of simple oxides on GaN. A change of insulator within one group's values was 0.63 eV off, against 1.03 eV for predicting no change, but among the metal oxides alone it was hardly better than predicting no change. Barriers for electrons failed the same check (1.6 eV off, no better than no change), and oxynitrides, the interface's own dipole and the other properties are unchecked.", "properties": {"barrier for holes": {"bar": "missed, with an error in a change of 0.63 eV, where 0.5 was allowed and predicting no change gives 1.03", "least_change_taken_as_resolved": "0.65 eV"}}, "failed": {"barrier for electrons": "an error in a change of 1.63 eV, against a bar of 0.50 and 1.60 for predicting no change"}}, "known_limit": "Against 12 measured cases on GaN and SiC, ten of this method's conduction edges were within about 0.8 eV, as often high as low. MgO's was about 3 eV too low, and that of an oxide of Al and Ti 1.5 eV too high. So a change in the barrier for electrons between insulators was no better than predicting none.", "caveats": ["By our own rule, a cell is partly crystallised if its cations' strongest Bragg peak is over half a perfect crystal's. Glassy ones have 0.15 to 0.4 of it, and some lie between.", "The hybrid's gaps of these glasses can miss those of real films by about 2 eV either way. Silica's is 9.9 eV against a measured 8.9 (Afanas'ev and Stesmans, 2000), and MgO's barriers on GaN are 2.3 eV for holes and 0.1 for electrons, against a measured 1.2 and 2.8 (Supardan and colleagues, 2019)."], "quench_ps": 13.8, "partly_crystallised": false, "strongest_bragg_peak_of_the_cations": 0.372, "barriers_ev": {"electrons": -0.027, "holes": 2.461}, "r2scan_gap_at_one_k_point_ev": 2.176, "largest_force_left_ev_angstrom": 0.73, "structure_from_learned_potential": {"lattice_angstrom": [[9.228, 5.328, 0.0], [-9.228, 5.328, 0.0], [0.0, 0.0, 46.277]], "sites_fractional": [["Si", 0.0013, 0.5038, 0.5929], ["Si", 0.1659, 0.8379, 0.5932], ["Si", 0.9953, 0.0031, 0.5925], ["Si", 0.1657, 0.3387, 0.5909], ["Si", 0.3348, 0.6696, 0.5929], ["Si", 0.3313, 0.1695, 0.5907], ["Si", 0.5011, 0.5032, 0.589], ["Si", 0.6621, 0.834, 0.5918], ["Si", 0.4968, 0.003, 0.5941], ["Si", 0.66, 0.3387, 0.5937], ["Si", 0.8351, 0.6777, 0.5943], ["Si", 0.8321, 0.1726, 0.5924], ["C", 0.1674, 0.6695, 0.5795], ["C", 0.3323, 0.0031, 0.5786], ["C", 0.1629, 0.1691, 0.579], ["C", 0.3332, 0.5038, 0.5781], ["C", 0.4982, 0.8363, 0.5789], ["C", 0.4977, 0.3356, 0.577], ["C", 0.6682, 0.6712, 0.578], ["C", 0.8288, 0.0033, 0.5792], ["C", 0.6649, 0.1719, 0.5804], ["C", 0.8327, 0.5058, 0.5813], ["C", 0.9999, 0.8388, 0.579], ["C", 0.998, 0.3366, 0.578], ["Si", 0.167, 0.6671, 0.5384], ["Si", 0.3332, 0.0002, 0.5381], ["Si", 0.1656, 0.1665, 0.5378], ["Si", 0.333, 0.5009, 0.5374], ["Si", 0.4994, 0.8338, 0.5381], ["Si", 0.4999, 0.3333, 0.5371], ["Si", 0.6677, 0.6678, 0.5375], ["Si", 0.8323, 0.0005, 0.538], ["Si", 0.6662, 0.1676, 0.5386], ["Si", 0.8333, 0.5013, 0.5389], ["Si", 1.0, 0.8341, 0.5382], ["Si", 0.9993, 0.3338, 0.5376], ["C", 0.1667, 0.5, 0.5243], ["C", 0.3333, 0.8333, 0.5243], ["C", 0.1667, 1.0, 0.5243], ["C", 0.3333, 0.3333, 0.5243], ["C", 0.5, 0.6667, 0.5243], ["C", 0.5, 0.1667, 0.5243], ["C", 0.6667, 0.5, 0.5243], ["C", 0.8333, 0.8333, 0.5243], ["C", 0.6667, 1.0, 0.5243], ["C", 0.8333, 0.3333, 0.5243], ["C", 0.0, 0.6667, 0.5243], ["C", 0.0, 0.1667, 0.5243], ["Si", 0.1667, 0.5, 0.4834], ["Si", 0.3333, 0.8333, 0.4834], ["Si", 0.1667, 1.0, 0.4834], ["Si", 0.3333, 0.3333, 0.4834], ["Si", 0.5, 0.6667, 0.4834], ["Si", 0.5, 0.1667, 0.4834], ["Si", 0.6667, 0.5, 0.4834], ["Si", 0.8333, 0.8333, 0.4834], ["Si", 0.6667, 1.0, 0.4834], ["Si", 0.8333, 0.3333, 0.4834], ["Si", 0.0, 0.6667, 0.4834], ["Si", 0.0, 0.1667, 0.4834], ["C", 0.1667, 0.6667, 0.4697], ["C", 0.3333, 0.0, 0.4697], ["C", 0.1667, 0.1667, 0.4697], ["C", 0.3333, 0.5, 0.4697], ["C", 0.5, 0.8333, 0.4697], ["C", 0.5, 0.3333, 0.4697], ["C", 0.6667, 0.6667, 0.4697], ["C", 0.8333, 0.0, 0.4697], ["C", 0.6667, 0.1667, 0.4697], ["C", 0.8333, 0.5, 0.4697], ["C", 0.0, 0.8333, 0.4697], ["C", 0.0, 0.3333, 0.4697], ["Si", 0.1667, 0.6667, 0.4289], ["Si", 0.3333, 0.0, 0.4289], ["Si", 0.1667, 0.1667, 0.4289], ["Si", 0.3333, 0.5, 0.4289], ["Si", 0.5, 0.8333, 0.4289], ["Si", 0.5, 0.3333, 0.4289], ["Si", 0.6667, 0.6667, 0.4289], ["Si", 0.8333, 0.0, 0.4289], ["Si", 0.6667, 0.1667, 0.4289], ["Si", 0.8333, 0.5, 0.4289], ["Si", 0.0, 0.8333, 0.4289], ["Si", 0.0, 0.3333, 0.4289], ["C", 1.0, 0.5, 0.4155], ["C", 0.1667, 0.8333, 0.4155], ["C", 0.0, 0.0, 0.4155], ["C", 0.1667, 0.3333, 0.4155], ["C", 0.3333, 0.6667, 0.4155], ["C", 0.3333, 0.1667, 0.4155], ["C", 0.5, 0.5, 0.4155], ["C", 0.6667, 0.8333, 0.4155], ["C", 0.5, 1.0, 0.4155], ["C", 0.6667, 0.3333, 0.4155], ["C", 0.8333, 0.6667, 0.4155], ["C", 0.8333, 0.1667, 0.4155], ["Si", 1.0, 0.5, 0.3745], ["Si", 0.1667, 0.8333, 0.3745], ["Si", 0.0, 0.0, 0.3745], ["Si", 0.1667, 0.3333, 0.3745], ["Si", 0.3333, 0.6667, 0.3745], ["Si", 0.3333, 0.1667, 0.3745], ["Si", 0.5, 0.5, 0.3745], ["Si", 0.6667, 0.8333, 0.3745], ["Si", 0.5, 1.0, 0.3745], ["Si", 0.6667, 0.3333, 0.3745], ["Si", 0.8333, 0.6667, 0.3745], ["Si", 0.8333, 0.1667, 0.3745], ["C", 0.1667, 0.6667, 0.3609], ["C", 0.3333, 0.0, 0.3609], ["C", 0.1667, 0.1667, 0.3609], ["C", 0.3333, 0.5, 0.3609], ["C", 0.5, 0.8333, 0.3609], ["C", 0.5, 0.3333, 0.3609], ["C", 0.6667, 0.6667, 0.3609], ["C", 0.8333, 0.0, 0.3609], ["C", 0.6667, 0.1667, 0.3609], ["C", 0.8333, 0.5, 0.3609], ["C", 0.0, 0.8333, 0.3609], ["C", 0.0, 0.3333, 0.3609], ["H", 0.1667, 0.6667, 0.3378], ["H", 0.3333, 0.0, 0.3378], ["H", 0.1667, 0.1667, 0.3378], ["H", 0.3333, 0.5, 0.3378], ["H", 0.5, 0.8333, 0.3378], ["H", 0.5, 0.3333, 0.3378], ["H", 0.6667, 0.6667, 0.3378], ["H", 0.8333, 0.0, 0.3378], ["H", 0.6667, 0.1667, 0.3378], ["H", 0.8333, 0.5, 0.3378], ["H", 0.0, 0.8333, 0.3378], ["H", 0.0, 0.3333, 0.3378], ["Si", 0.9956, 0.4973, 0.9997], ["Si", 0.1672, 0.8328, 0.9999], ["Si", 0.9993, 0.9993, 0.9983], ["Si", 0.1587, 0.3326, 0.9992], ["Si", 0.3326, 0.6668, 0.9991], ["Si", 0.3331, 0.1657, 0.001], ["Si", 0.4921, 0.4909, 0.9994], ["Si", 0.6646, 0.8335, 0.9992], ["Si", 0.5028, 0.0008, 0.9997], ["Si", 0.6613, 0.3335, 0.9991], ["Si", 0.8338, 0.6667, 0.0002], ["Si", 0.8316, 0.1658, 0.0032], ["C", 0.1637, 0.6634, 0.0129], ["C", 0.335, 0.9995, 0.0136], ["C", 0.1647, 0.1678, 0.0126], ["C", 0.3286, 0.4973, 0.013], ["C", 0.4993, 0.8332, 0.0134], ["C", 0.4978, 0.3314, 0.0146], ["C", 0.6627, 0.664, 0.0117], ["C", 0.832, 0.9974, 0.0136], ["C", 0.6649, 0.1684, 0.0138], ["C", 0.8306, 0.4984, 0.0132], ["C", 0.9992, 0.8336, 0.0136], ["C", 0.9976, 0.3341, 0.0145], ["Si", 0.166, 0.6658, 0.0539], ["Si", 0.3339, 0.9998, 0.0543], ["Si", 0.1663, 0.1671, 0.0539], ["Si", 0.3323, 0.4991, 0.0539], ["Si", 0.4998, 0.8333, 0.0541], ["Si", 0.4998, 0.3331, 0.0547], ["Si", 0.6658, 0.6663, 0.0536], ["Si", 0.8331, 0.9988, 0.0544], ["Si", 0.6657, 0.1671, 0.0545], ["Si", 0.833, 0.4996, 0.0542], ["Si", 0.9999, 0.8336, 0.0541], ["Si", 0.0004, 0.3342, 0.0549], ["C", 0.1667, 0.5, 0.0679], ["C", 0.3333, 0.8333, 0.0679], ["C", 0.1667, 1.0, 0.0679], ["C", 0.3333, 0.3333, 0.0679], ["C", 0.5, 0.6667, 0.0679], ["C", 0.5, 0.1667, 0.0679], ["C", 0.6667, 0.5, 0.0679], ["C", 0.8333, 0.8333, 0.0679], ["C", 0.6667, 1.0, 0.0679], ["C", 0.8333, 0.3333, 0.0679], ["C", 0.0, 0.6667, 0.0679], ["C", 0.0, 0.1667, 0.0679], ["Si", 0.1667, 0.5, 0.1088], ["Si", 0.3333, 0.8333, 0.1088], ["Si", 0.1667, 1.0, 0.1088], ["Si", 0.3333, 0.3333, 0.1088], ["Si", 0.5, 0.6667, 0.1088], ["Si", 0.5, 0.1667, 0.1088], ["Si", 0.6667, 0.5, 0.1088], ["Si", 0.8333, 0.8333, 0.1088], ["Si", 0.6667, 1.0, 0.1088], ["Si", 0.8333, 0.3333, 0.1088], ["Si", 0.0, 0.6667, 0.1088], ["Si", 0.0, 0.1667, 0.1088], ["C", 0.1667, 0.6667, 0.1224], ["C", 0.3333, 0.0, 0.1224], ["C", 0.1667, 0.1667, 0.1224], ["C", 0.3333, 0.5, 0.1224], ["C", 0.5, 0.8333, 0.1224], ["C", 0.5, 0.3333, 0.1224], ["C", 0.6667, 0.6667, 0.1224], ["C", 0.8333, 0.0, 0.1224], ["C", 0.6667, 0.1667, 0.1224], ["C", 0.8333, 0.5, 0.1224], ["C", 0.0, 0.8333, 0.1224], ["C", 0.0, 0.3333, 0.1224], ["Si", 0.1667, 0.6667, 0.1632], ["Si", 0.3333, 0.0, 0.1632], ["Si", 0.1667, 0.1667, 0.1632], ["Si", 0.3333, 0.5, 0.1632], ["Si", 0.5, 0.8333, 0.1632], ["Si", 0.5, 0.3333, 0.1632], ["Si", 0.6667, 0.6667, 0.1632], ["Si", 0.8333, 0.0, 0.1632], ["Si", 0.6667, 0.1667, 0.1632], ["Si", 0.8333, 0.5, 0.1632], ["Si", 0.0, 0.8333, 0.1632], ["Si", 0.0, 0.3333, 0.1632], ["C", 1.0, 0.5, 0.1767], ["C", 0.1667, 0.8333, 0.1767], ["C", 0.0, 0.0, 0.1767], ["C", 0.1667, 0.3333, 0.1767], ["C", 0.3333, 0.6667, 0.1767], ["C", 0.3333, 0.1667, 0.1767], ["C", 0.5, 0.5, 0.1767], ["C", 0.6667, 0.8333, 0.1767], ["C", 0.5, 1.0, 0.1767], ["C", 0.6667, 0.3333, 0.1767], ["C", 0.8333, 0.6667, 0.1767], ["C", 0.8333, 0.1667, 0.1767], ["Si", 1.0, 0.5, 0.2176], ["Si", 0.1667, 0.8333, 0.2176], ["Si", 0.0, 0.0, 0.2176], ["Si", 0.1667, 0.3333, 0.2176], ["Si", 0.3333, 0.6667, 0.2176], ["Si", 0.3333, 0.1667, 0.2176], ["Si", 0.5, 0.5, 0.2176], ["Si", 0.6667, 0.8333, 0.2176], ["Si", 0.5, 1.0, 0.2176], ["Si", 0.6667, 0.3333, 0.2176], ["Si", 0.8333, 0.6667, 0.2176], ["Si", 0.8333, 0.1667, 0.2176], ["C", 0.1667, 0.6667, 0.2313], ["C", 0.3333, 0.0, 0.2313], ["C", 0.1667, 0.1667, 0.2313], ["C", 0.3333, 0.5, 0.2313], ["C", 0.5, 0.8333, 0.2313], ["C", 0.5, 0.3333, 0.2313], ["C", 0.6667, 0.6667, 0.2313], ["C", 0.8333, 0.0, 0.2313], ["C", 0.6667, 0.1667, 0.2313], ["C", 0.8333, 0.5, 0.2313], ["C", 0.0, 0.8333, 0.2313], ["C", 0.0, 0.3333, 0.2313], ["H", 0.1667, 0.6667, 0.2544], ["H", 0.3333, 0.0, 0.2544], ["H", 0.1667, 0.1667, 0.2544], ["H", 0.3333, 0.5, 0.2544], ["H", 0.5, 0.8333, 0.2544], ["H", 0.5, 0.3333, 0.2544], ["H", 0.6667, 0.6667, 0.2544], ["H", 0.8333, 0.0, 0.2544], ["H", 0.6667, 0.1667, 0.2544], ["H", 0.8333, 0.5, 0.2544], ["H", 0.0, 0.8333, 0.2544], ["H", 0.0, 0.3333, 0.2544], ["O", 0.0067, 0.0028, 0.9635], ["Y", 0.82, 0.1612, 0.8239], ["O", 0.0103, 0.4899, 0.6285], ["O", 0.5652, 0.3499, 0.8577], ["O", 0.245, 0.2491, 0.7911], ["O", 0.7864, 0.1357, 0.9186], ["O", 0.6459, 0.3372, 0.964], ["O", 0.4023, 0.4559, 0.6723], ["O", 0.5973, 0.1266, 0.806], ["O", 0.7489, 0.5434, 0.9067], ["O", 0.6067, 0.2553, 0.9104], ["Ta", 0.2536, 0.3936, 0.8137], ["O", 0.753, 0.9651, 0.6777], ["O", 0.3263, 0.1441, 0.9127], ["O", 0.335, 0.1861, 0.626], ["Ta", 0.4411, 0.1607, 0.7117], ["O", 0.167, 0.8357, 0.6277], ["O", 0.9411, 0.4594, 0.804], ["O", 0.5041, 0.5043, 0.6247], ["Ta", 0.8124, 0.896, 0.8693], ["O", 0.8365, 0.1696, 0.9681], ["O", 0.1371, 0.7391, 0.6926], ["O", 0.983, 0.4241, 0.6861], ["Ta", 0.8989, 0.5873, 0.9331], ["O", 0.9883, 0.928, 0.6846], ["O", 0.274, 0.3266, 0.8587], ["Ta", 0.4669, 0.3303, 0.6518], ["Ta", 0.3428, 0.7029, 0.7651], ["O", 0.1714, 0.5086, 0.8347], ["O", 0.1308, 0.3386, 0.9629], ["Y", 0.3226, 0.8491, 0.6577], ["O", 0.5647, 0.3041, 0.6824], ["Ta", 0.0473, 0.5774, 0.7135], ["Y", 0.2194, 0.0362, 0.7792], ["O", 0.6722, 0.6867, 0.6731], ["Ta", 0.4767, 0.2877, 0.9345], ["O", 0.1736, 0.8367, 0.9656], ["O", 0.9298, 0.5924, 0.7447], ["O", 0.5269, 0.7603, 0.7876], ["Ta", 0.5028, 0.1507, 0.8388], ["O", 0.3404, 0.6659, 0.9644], ["Y", 0.4901, 0.524, 0.8708], ["O", 0.727, 0.2396, 0.8559], ["Ta", 0.6357, 0.1894, 0.7628], ["O", 0.7393, 0.6521, 0.7925], ["O", 0.6939, 0.112, 0.7288], ["Ta", 0.0815, 0.198, 0.8707], ["O", 0.3489, 0.6085, 0.8933], ["O", 0.4757, 0.8825, 0.9113], ["O", 0.4881, 0.9947, 0.6286], ["Ta", 0.8807, 0.0406, 0.7542], ["O", 0.9806, 0.9736, 0.7747], ["O", 0.8513, 0.1925, 0.629], ["O", 0.3301, 0.0924, 0.8215], ["O", 0.6034, 0.2991, 0.733], ["Ta", 0.7312, 0.3791, 0.8811], ["Ta", 0.1186, 0.1126, 0.6974], ["O", 0.0235, 0.9958, 0.8779], ["O", 0.7149, 0.8655, 0.9032], ["Ta", 0.6132, 0.9345, 0.7073], ["O", 0.5329, 0.0085, 0.9642], ["O", 0.4648, 0.9957, 0.8616], ["O", 0.4611, 0.0095, 0.6958], ["O", 0.738, 0.8894, 0.733], ["O", 0.3057, 0.1696, 0.6797], ["O", 0.245, 0.1033, 0.7297], ["Ta", 0.6346, 0.9633, 0.9357], ["O", 0.6558, 0.8162, 0.6278], ["O", 0.8126, 0.1473, 0.7765], ["O", 0.6287, 0.3455, 0.6282], ["Ta", 0.9482, 0.295, 0.9368], ["O", 0.767, 0.9208, 0.827], ["O", 0.9024, 0.4163, 0.9131], ["O", 0.4683, 0.4591, 0.9647], ["O", 0.464, 0.522, 0.8222], ["Ta", 0.3934, 0.788, 0.8742], ["O", 0.1934, 0.5826, 0.7345], ["O", 0.213, 0.7497, 0.8594], ["O", 0.1606, 0.3515, 0.6264], ["Ta", 0.8626, 0.5654, 0.7839], ["O", 0.4367, 0.0724, 0.7568], ["Ta", 0.6309, 0.7175, 0.8139], ["O", 0.8436, 0.6611, 0.9648], ["O", 0.9119, 0.5269, 0.8611], ["O", 0.2614, 0.7977, 0.7808], ["O", 0.4545, 0.4267, 0.9128], ["O", 0.8677, 0.1026, 0.8679], ["Y", 0.3239, 0.5045, 0.9361], ["O", 0.7182, 0.6984, 0.8548], ["O", 0.6654, 0.8485, 0.9634], ["O", 0.0827, 0.2923, 0.907], ["Ta", 0.0619, 0.603, 0.8348], ["O", 0.9765, 0.479, 0.963], ["O", 0.5121, 0.7584, 0.8495], ["Y", 0.1474, 0.9688, 0.9351], ["O", 0.3381, 0.162, 0.9656], ["O", 0.0246, 0.1578, 0.7285], ["Ta", 0.8319, 0.8573, 0.6548], ["O", 0.4667, 0.8166, 0.7348], ["O", 0.0531, 0.2334, 0.8305], ["Ta", 0.007, 0.3339, 0.6504], ["O", 0.0077, 0.7158, 0.8094], ["O", 0.4664, 0.7706, 0.68], ["O", 0.0346, 0.7454, 0.9154], ["O", 0.3516, 0.6687, 0.629], ["O", 0.2684, 0.5137, 0.7828], ["O", 0.0776, 0.233, 0.6752], ["Ta", 0.4946, 0.6423, 0.6558], ["O", 0.8381, 0.711, 0.6291], ["O", 0.6995, 0.3764, 0.7814], ["O", 0.9681, 0.9978, 0.6277]]}, "structure_after_r2scan": {"lattice_angstrom": [[9.228, 5.328, 0.0], [-9.228, 5.328, 0.0], [0.0, 0.0, 46.277]], "sites_fractional": [["Si", 0.0033, 0.4991, 0.5934], ["Si", 0.1695, 0.8348, 0.5939], ["Si", 0.9977, 0.9992, 0.5917], ["Si", 0.1691, 0.3363, 0.59], ["Si", 0.3379, 0.6671, 0.593], ["Si", 0.3327, 0.1678, 0.5904], ["Si", 0.5039, 0.4998, 0.5887], ["Si", 0.6651, 0.8303, 0.5918], ["Si", 0.5001, 0.0008, 0.5938], ["Si", 0.6621, 0.3342, 0.5933], ["Si", 0.8375, 0.6725, 0.5934], ["Si", 0.8355, 0.1688, 0.5925], ["C", 0.169, 0.6661, 0.58], ["C", 0.3345, 0.0011, 0.5788], ["C", 0.1644, 0.1663, 0.5785], ["C", 0.3364, 0.5018, 0.5779], ["C", 0.5011, 0.8342, 0.579], ["C", 0.5002, 0.3327, 0.5768], ["C", 0.6704, 0.668, 0.5777], ["C", 0.831, 0.0001, 0.5791], ["C", 0.6682, 0.1692, 0.5804], ["C", 0.8348, 0.5015, 0.5813], ["C", 0.0032, 0.8353, 0.5789], ["C", 0.0004, 0.3337, 0.5779], ["Si", 0.1672, 0.6665, 0.5386], ["Si", 0.3334, 0.9998, 0.5382], ["Si", 0.1658, 0.166, 0.5375], ["Si", 0.3337, 0.5007, 0.5373], ["Si", 0.4999, 0.8334, 0.5381], ["Si", 0.5003, 0.3328, 0.5369], ["Si", 0.6679, 0.6673, 0.5374], ["Si", 0.8323, 0.9999, 0.5379], ["Si", 0.6668, 0.1671, 0.5386], ["Si", 0.8336, 0.5003, 0.5388], ["Si", 0.0008, 0.8336, 0.5381], ["Si", 0.9996, 0.3333, 0.5375], ["C", 0.1667, 0.5, 0.5243], ["C", 0.3333, 0.8333, 0.5243], ["C", 0.1667, 1.0, 0.5243], ["C", 0.3333, 0.3333, 0.5243], ["C", 0.5, 0.6667, 0.5243], ["C", 0.5, 0.1667, 0.5243], ["C", 0.6667, 0.5, 0.5243], ["C", 0.8333, 0.8333, 0.5243], ["C", 0.6667, 1.0, 0.5243], ["C", 0.8333, 0.3333, 0.5243], ["C", 0.0, 0.6667, 0.5243], ["C", 0.0, 0.1667, 0.5243], ["Si", 0.1667, 0.5, 0.4834], ["Si", 0.3333, 0.8333, 0.4834], ["Si", 0.1667, 1.0, 0.4834], ["Si", 0.3333, 0.3333, 0.4834], ["Si", 0.5, 0.6667, 0.4834], ["Si", 0.5, 0.1667, 0.4834], ["Si", 0.6667, 0.5, 0.4834], ["Si", 0.8333, 0.8333, 0.4834], ["Si", 0.6667, 1.0, 0.4834], ["Si", 0.8333, 0.3333, 0.4834], ["Si", 0.0, 0.6667, 0.4834], ["Si", 0.0, 0.1667, 0.4834], ["C", 0.1667, 0.6667, 0.4697], ["C", 0.3333, 0.0, 0.4697], ["C", 0.1667, 0.1667, 0.4697], ["C", 0.3333, 0.5, 0.4697], ["C", 0.5, 0.8333, 0.4697], ["C", 0.5, 0.3333, 0.4697], ["C", 0.6667, 0.6667, 0.4697], ["C", 0.8333, 0.0, 0.4697], ["C", 0.6667, 0.1667, 0.4697], ["C", 0.8333, 0.5, 0.4697], ["C", 0.0, 0.8333, 0.4697], ["C", 0.0, 0.3333, 0.4697], ["Si", 0.1667, 0.6667, 0.4289], ["Si", 0.3333, 0.0, 0.4289], ["Si", 0.1667, 0.1667, 0.4289], ["Si", 0.3333, 0.5, 0.4289], ["Si", 0.5, 0.8333, 0.4289], ["Si", 0.5, 0.3333, 0.4289], ["Si", 0.6667, 0.6667, 0.4289], ["Si", 0.8333, 0.0, 0.4289], ["Si", 0.6667, 0.1667, 0.4289], ["Si", 0.8333, 0.5, 0.4289], ["Si", 0.0, 0.8333, 0.4289], ["Si", 0.0, 0.3333, 0.4289], ["C", 1.0, 0.5, 0.4155], ["C", 0.1667, 0.8333, 0.4155], ["C", 0.0, 0.0, 0.4155], ["C", 0.1667, 0.3333, 0.4155], ["C", 0.3333, 0.6667, 0.4155], ["C", 0.3333, 0.1667, 0.4155], ["C", 0.5, 0.5, 0.4155], ["C", 0.6667, 0.8333, 0.4155], ["C", 0.5, 1.0, 0.4155], ["C", 0.6667, 0.3333, 0.4155], ["C", 0.8333, 0.6667, 0.4155], ["C", 0.8333, 0.1667, 0.4155], ["Si", 1.0, 0.5, 0.3745], ["Si", 0.1667, 0.8333, 0.3745], ["Si", 0.0, 0.0, 0.3745], ["Si", 0.1667, 0.3333, 0.3745], ["Si", 0.3333, 0.6667, 0.3745], ["Si", 0.3333, 0.1667, 0.3745], ["Si", 0.5, 0.5, 0.3745], ["Si", 0.6667, 0.8333, 0.3745], ["Si", 0.5, 1.0, 0.3745], ["Si", 0.6667, 0.3333, 0.3745], ["Si", 0.8333, 0.6667, 0.3745], ["Si", 0.8333, 0.1667, 0.3745], ["C", 0.1667, 0.6667, 0.3609], ["C", 0.3333, 0.0, 0.3609], ["C", 0.1667, 0.1667, 0.3609], ["C", 0.3333, 0.5, 0.3609], ["C", 0.5, 0.8333, 0.3609], ["C", 0.5, 0.3333, 0.3609], ["C", 0.6667, 0.6667, 0.3609], ["C", 0.8333, 0.0, 0.3609], ["C", 0.6667, 0.1667, 0.3609], ["C", 0.8333, 0.5, 0.3609], ["C", 0.0, 0.8333, 0.3609], ["C", 0.0, 0.3333, 0.3609], ["H", 0.1667, 0.6667, 0.3378], ["H", 0.3333, 0.0, 0.3378], ["H", 0.1667, 0.1667, 0.3378], ["H", 0.3333, 0.5, 0.3378], ["H", 0.5, 0.8333, 0.3378], ["H", 0.5, 0.3333, 0.3378], ["H", 0.6667, 0.6667, 0.3378], ["H", 0.8333, 0.0, 0.3378], ["H", 0.6667, 0.1667, 0.3378], ["H", 0.8333, 0.5, 0.3378], ["H", 0.0, 0.8333, 0.3378], ["H", 0.0, 0.3333, 0.3378], ["Si", 0.9984, 0.5015, 0.0005], ["Si", 0.1675, 0.8337, 0.9999], ["Si", 0.0011, 0.001, 0.9979], ["Si", 0.1625, 0.3333, 0.0005], ["Si", 0.3312, 0.6648, 0.9981], ["Si", 0.3347, 0.1694, 0.001], ["Si", 0.4993, 0.5009, 0.0001], ["Si", 0.6657, 0.8388, 0.9994], ["Si", 0.4997, 0.003, 0.0003], ["Si", 0.6643, 0.3356, 0.9993], ["Si", 0.8329, 0.6674, 0.0005], ["Si", 0.8314, 0.169, 0.0024], ["C", 0.1663, 0.6663, 0.0131], ["C", 0.3339, 0.0019, 0.0137], ["C", 0.1659, 0.1679, 0.0129], ["C", 0.3308, 0.4991, 0.0133], ["C", 0.4977, 0.8342, 0.0126], ["C", 0.5004, 0.3353, 0.0141], ["C", 0.6669, 0.6712, 0.0125], ["C", 0.8343, 0.0019, 0.013], ["C", 0.6651, 0.1693, 0.0139], ["C", 0.8314, 0.5003, 0.0137], ["C", 0.9995, 0.8346, 0.0131], ["C", 0.9985, 0.3351, 0.0141], ["Si", 0.1666, 0.6663, 0.054], ["Si", 0.3337, 0.0002, 0.0544], ["Si", 0.1665, 0.1668, 0.0541], ["Si", 0.3325, 0.4995, 0.0541], ["Si", 0.4992, 0.8332, 0.0539], ["Si", 0.5002, 0.3336, 0.0545], ["Si", 0.6668, 0.668, 0.054], ["Si", 0.8336, 0.9996, 0.0541], ["Si", 0.6659, 0.1673, 0.0546], ["Si", 0.8328, 0.4998, 0.0544], ["Si", 0.9998, 0.8336, 0.054], ["Si", 0.0001, 0.334, 0.0548], ["C", 0.1667, 0.5, 0.0679], ["C", 0.3333, 0.8333, 0.0679], ["C", 0.1667, 1.0, 0.0679], ["C", 0.3333, 0.3333, 0.0679], ["C", 0.5, 0.6667, 0.0679], ["C", 0.5, 0.1667, 0.0679], ["C", 0.6667, 0.5, 0.0679], ["C", 0.8333, 0.8333, 0.0679], ["C", 0.6667, 1.0, 0.0679], ["C", 0.8333, 0.3333, 0.0679], ["C", 0.0, 0.6667, 0.0679], ["C", 0.0, 0.1667, 0.0679], ["Si", 0.1667, 0.5, 0.1088], ["Si", 0.3333, 0.8333, 0.1088], ["Si", 0.1667, 1.0, 0.1088], ["Si", 0.3333, 0.3333, 0.1088], ["Si", 0.5, 0.6667, 0.1088], ["Si", 0.5, 0.1667, 0.1088], ["Si", 0.6667, 0.5, 0.1088], ["Si", 0.8333, 0.8333, 0.1088], ["Si", 0.6667, 1.0, 0.1088], ["Si", 0.8333, 0.3333, 0.1088], ["Si", 0.0, 0.6667, 0.1088], ["Si", 0.0, 0.1667, 0.1088], ["C", 0.1667, 0.6667, 0.1224], ["C", 0.3333, 0.0, 0.1224], ["C", 0.1667, 0.1667, 0.1224], ["C", 0.3333, 0.5, 0.1224], ["C", 0.5, 0.8333, 0.1224], ["C", 0.5, 0.3333, 0.1224], ["C", 0.6667, 0.6667, 0.1224], ["C", 0.8333, 0.0, 0.1224], ["C", 0.6667, 0.1667, 0.1224], ["C", 0.8333, 0.5, 0.1224], ["C", 0.0, 0.8333, 0.1224], ["C", 0.0, 0.3333, 0.1224], ["Si", 0.1667, 0.6667, 0.1632], ["Si", 0.3333, 0.0, 0.1632], ["Si", 0.1667, 0.1667, 0.1632], ["Si", 0.3333, 0.5, 0.1632], ["Si", 0.5, 0.8333, 0.1632], ["Si", 0.5, 0.3333, 0.1632], ["Si", 0.6667, 0.6667, 0.1632], ["Si", 0.8333, 0.0, 0.1632], ["Si", 0.6667, 0.1667, 0.1632], ["Si", 0.8333, 0.5, 0.1632], ["Si", 0.0, 0.8333, 0.1632], ["Si", 0.0, 0.3333, 0.1632], ["C", 1.0, 0.5, 0.1767], ["C", 0.1667, 0.8333, 0.1767], ["C", 0.0, 0.0, 0.1767], ["C", 0.1667, 0.3333, 0.1767], ["C", 0.3333, 0.6667, 0.1767], ["C", 0.3333, 0.1667, 0.1767], ["C", 0.5, 0.5, 0.1767], ["C", 0.6667, 0.8333, 0.1767], ["C", 0.5, 1.0, 0.1767], ["C", 0.6667, 0.3333, 0.1767], ["C", 0.8333, 0.6667, 0.1767], ["C", 0.8333, 0.1667, 0.1767], ["Si", 1.0, 0.5, 0.2176], ["Si", 0.1667, 0.8333, 0.2176], ["Si", 0.0, 0.0, 0.2176], ["Si", 0.1667, 0.3333, 0.2176], ["Si", 0.3333, 0.6667, 0.2176], ["Si", 0.3333, 0.1667, 0.2176], ["Si", 0.5, 0.5, 0.2176], ["Si", 0.6667, 0.8333, 0.2176], ["Si", 0.5, 1.0, 0.2176], ["Si", 0.6667, 0.3333, 0.2176], ["Si", 0.8333, 0.6667, 0.2176], ["Si", 0.8333, 0.1667, 0.2176], ["C", 0.1667, 0.6667, 0.2313], ["C", 0.3333, 0.0, 0.2313], ["C", 0.1667, 0.1667, 0.2313], ["C", 0.3333, 0.5, 0.2313], ["C", 0.5, 0.8333, 0.2313], ["C", 0.5, 0.3333, 0.2313], ["C", 0.6667, 0.6667, 0.2313], ["C", 0.8333, 0.0, 0.2313], ["C", 0.6667, 0.1667, 0.2313], ["C", 0.8333, 0.5, 0.2313], ["C", 0.0, 0.8333, 0.2313], ["C", 0.0, 0.3333, 0.2313], ["H", 0.1667, 0.6667, 0.2544], ["H", 0.3333, 0.0, 0.2544], ["H", 0.1667, 0.1667, 0.2544], ["H", 0.3333, 0.5, 0.2544], ["H", 0.5, 0.8333, 0.2544], ["H", 0.5, 0.3333, 0.2544], ["H", 0.6667, 0.6667, 0.2544], ["H", 0.8333, 0.0, 0.2544], ["H", 0.6667, 0.1667, 0.2544], ["H", 0.8333, 0.5, 0.2544], ["H", 0.0, 0.8333, 0.2544], ["H", 0.0, 0.3333, 0.2544], ["O", 0.0098, 0.0061, 0.9629], ["Y", 0.8872, 0.1698, 0.8225], ["O", 0.0105, 0.4768, 0.629], ["O", 0.5889, 0.2981, 0.8614], ["O", 0.3115, 0.2734, 0.7867], ["O", 0.8338, 0.0957, 0.9182], ["O", 0.6585, 0.3378, 0.9634], ["O", 0.4041, 0.4466, 0.6711], ["O", 0.6378, 0.1054, 0.8048], ["O", 0.7291, 0.471, 0.9065], ["O", 0.6323, 0.181, 0.9151], ["Ta", 0.2973, 0.3735, 0.8171], ["O", 0.7722, 0.9554, 0.6765], ["O", 0.3414, 0.0691, 0.9143], ["O", 0.3337, 0.1881, 0.6254], ["Ta", 0.4792, 0.1602, 0.7118], ["O", 0.1758, 0.8319, 0.6285], ["O", 0.9505, 0.4102, 0.8084], ["O", 0.5109, 0.4975, 0.6243], ["Ta", 0.8646, 0.8773, 0.8666], ["O", 0.827, 0.1724, 0.9664], ["O", 0.1796, 0.7264, 0.6976], ["O", 0.0191, 0.4142, 0.6876], ["Ta", 0.8772, 0.549, 0.9373], ["O", 0.0096, 0.9138, 0.6824], ["O", 0.3243, 0.3179, 0.8597], ["Ta", 0.4733, 0.323, 0.6516], ["Ta", 0.3761, 0.6837, 0.7676], ["O", 0.1406, 0.4071, 0.8431], ["O", 0.1402, 0.3305, 0.9639], ["Y", 0.3377, 0.8539, 0.6583], ["O", 0.5723, 0.3241, 0.6855], ["Ta", 0.0893, 0.5599, 0.7168], ["Y", 0.26, 0.0523, 0.7768], ["O", 0.6783, 0.6774, 0.6724], ["Ta", 0.4806, 0.2253, 0.9341], ["O", 0.1738, 0.8364, 0.9655], ["O", 0.9754, 0.5736, 0.7484], ["O", 0.5657, 0.7308, 0.7863], ["Ta", 0.5341, 0.1183, 0.8373], ["O", 0.3322, 0.651, 0.9635], ["Y", 0.5517, 0.4934, 0.8753], ["O", 0.7507, 0.1924, 0.8568], ["Ta", 0.6754, 0.1725, 0.7622], ["O", 0.7838, 0.6319, 0.7933], ["O", 0.7294, 0.0785, 0.7305], ["Ta", 0.1274, 0.1852, 0.8705], ["O", 0.4229, 0.596, 0.8941], ["O", 0.5176, 0.8735, 0.9105], ["O", 0.4958, 0.9948, 0.6284], ["Ta", 0.9051, 0.0203, 0.7513], ["O", 0.0172, 0.9668, 0.772], ["O", 0.8594, 0.1847, 0.629], ["O", 0.371, 0.087, 0.8188], ["O", 0.6681, 0.2761, 0.7287], ["Ta", 0.7538, 0.3187, 0.885], ["Ta", 0.1463, 0.1001, 0.6939], ["O", 0.0731, 0.9877, 0.881], ["O", 0.7517, 0.8303, 0.8967], ["Ta", 0.6343, 0.9075, 0.7075], ["O", 0.5187, 0.021, 0.9641], ["O", 0.4745, 0.9556, 0.8588], ["O", 0.4996, 0.0095, 0.6965], ["O", 0.7671, 0.8609, 0.7302], ["O", 0.3292, 0.1329, 0.6765], ["O", 0.2839, 0.1138, 0.7279], ["Ta", 0.6446, 0.9936, 0.9381], ["O", 0.6624, 0.8079, 0.6276], ["O", 0.8577, 0.1388, 0.7757], ["O", 0.6302, 0.3338, 0.6284], ["Ta", 0.9746, 0.2654, 0.9359], ["O", 0.8056, 0.9004, 0.8256], ["O", 0.9147, 0.3835, 0.9164], ["O", 0.4998, 0.4984, 0.9656], ["O", 0.5086, 0.5018, 0.8251], ["Ta", 0.4408, 0.763, 0.8741], ["O", 0.2284, 0.5498, 0.7384], ["O", 0.2466, 0.6838, 0.8617], ["O", 0.1698, 0.3505, 0.6256], ["Ta", 0.898, 0.5412, 0.7864], ["O", 0.4733, 0.0791, 0.7558], ["Ta", 0.6699, 0.6978, 0.8146], ["O", 0.8346, 0.6522, 0.9648], ["O", 0.9247, 0.4823, 0.8654], ["O", 0.3115, 0.7984, 0.7789], ["O", 0.4482, 0.3594, 0.9152], ["O", 0.9207, 0.091, 0.8653], ["Y", 0.348, 0.4944, 0.9371], ["O", 0.7657, 0.6763, 0.8527], ["O", 0.6647, 0.8663, 0.9634], ["O", 0.1199, 0.2796, 0.9072], ["Ta", 0.077, 0.5448, 0.8402], ["O", 0.9835, 0.4876, 0.9645], ["O", 0.5477, 0.7426, 0.8459], ["Y", 0.1247, 0.9369, 0.9331], ["O", 0.3435, 0.1718, 0.9654], ["O", 0.0464, 0.1376, 0.7254], ["Ta", 0.846, 0.8466, 0.6542], ["O", 0.4932, 0.787, 0.7352], ["O", 0.1143, 0.178, 0.8276], ["Ta", 0.0187, 0.3243, 0.6501], ["O", 0.0486, 0.6699, 0.8134], ["O", 0.4777, 0.7647, 0.6794], ["O", 0.0022, 0.7043, 0.9169], ["O", 0.3582, 0.6659, 0.6289], ["O", 0.2875, 0.5215, 0.796], ["O", 0.0989, 0.2141, 0.672], ["Ta", 0.5021, 0.6357, 0.6548], ["O", 0.8435, 0.6991, 0.6285], ["O", 0.7324, 0.3569, 0.7797], ["O", 0.9733, 0.9895, 0.627]]}, "definitions": "The barrier for holes is the channel's valence edge less the insulator's, and that for electrons is the insulator's conduction edge less the channel's. By our own rule, the glass's valence edge passes over one filled level for every 20 anions, which in oxides usually puts it 0.2 to 0.7 eV under the highest, and with nitrogen can put it further. Its conduction edge passes over up to as many empty levels that are spread over fewer than ten atoms.", "run_times": ["r²SCAN and HSE06 on the channel's crystal (8 atoms): 8 s on 16 vCPUs (Intel Xeon).", "melt, quench and vibrations of the glass with PET-MAD, 6 runs (99 atoms): 1,159 to 2,492 s each on 4 vCPUs (AMD EPYC, Intel Xeon).", "r²SCAN relaxation of the glass in the DFT code, 6 runs (99 atoms): 208 to 518 s each on 16 vCPUs (AMD EPYC, Intel Xeon).", "levels of the glass in the DFT code, once with HSE06 and twice with dielectric-dependent PBE0, 6 runs (99 atoms): 199 to 825 s each on 16 vCPUs (AMD EPYC, Intel Xeon).", "melt and quench of the insulator on the channel with PET-MAD, 10 runs (279 atoms): 1,349 to 1,879 s each on 16 vCPUs (AMD EPYC).", "r²SCAN relaxation of the stack in the DFT code, 10 runs (375 atoms): 204 to 418 s each on 16 vCPUs (AMD EPYC, Intel Xeon)."]}